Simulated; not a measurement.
{"material": "amorphous Sn₆₉In₁₉Ga₁₂ oxide", "nominal_atomic_percent": {"Ga": 4.22, "In": 6.68, "O": 64.85, "Sn": 24.25}, "how_its_cells_were_made": "The learned potential PET-MAD-S 1.6 cooled 6 melts of about 100 atoms (starting temperature 3300 to 3800 K) at 73 to 240 K/ps, with its pressure corrected to DFT's, to 45% of their starting temperature, and then to 300 K in a few ps. VASP, in r²SCAN+rVV10 without spin, then relaxed each glass's atoms and volume at 0 K. Springs kept the hot anions from pairing. So fast a quench leaves more disorder than a real glass has, and the composition may really crystallise or unmix.", "cell": "Number 2 of 6. One cell's values scatter about the glass's.", "atoms_in_the_cell": {"Ga": 5, "In": 7, "O": 66, "Sn": 24}, "structure": {"method": "A learned potential's quench, last relaxed in r²SCAN+rVV10 by our DFT code.", "cubic_cell_side_angstrom": 10.849, "positions_angstrom": {"Ga": [[10.12, 8.24, 8.7], [5.85, 1.71, 7.2], [5.21, 6.96, 7.33], [5.44, 7.84, 1.98], [6.76, 10.4, 0.04]], "In": [[5.01, 4.5, 5.65], [1.49, 1.88, 7.9], [3.8, 7.71, 4.47], [10.22, 2.44, 3.26], [8.39, 6.56, 6.25], [4.26, 3.02, 9.35], [4.36, 4.47, 2.08]], "O": [[1.78, 6.56, 4.31], [4.09, 6.52, 2.65], [6.48, 8.19, 6.36], [10.21, 7.13, 5.3], [1.99, 10.63, 8.47], [9.1, 7.56, 10.71], [0.66, 4.5, 10.31], [5.75, 10.67, 6.51], [2.55, 3.71, 8.35], [3.25, 6.51, 8.6], [7.88, 3.4, 5.05], [1.45, 1.49, 3.76], [1.58, 1.77, 10.08], [2.6, 8.62, 2.86], [0.58, 3.38, 6.64], [8.64, 10.66, 10.75], [6.02, 6.17, 8.84], [3.55, 3.51, 0.37], [2.66, 0.98, 6.29], [3.03, 3.84, 4.92], [7.11, 7.01, 1.68], [0.09, 9.4, 9.93], [10.27, 1.29, 7.63], [8.55, 9.39, 5.04], [6.61, 5.57, 6.54], [8.97, 4.69, 7.35], [2.05, 4.67, 2.21], [8.9, 2.54, 10.15], [9.33, 4.99, 1.64], [6.7, 0.25, 9.08], [4.41, 1.19, 8.3], [4.13, 6.35, 5.98], [4.62, 2.38, 2.91], [8.54, 10.37, 7.51], [8.04, 2.77, 2.47], [5.59, 8.46, 3.77], [8.75, 9.35, 2.4], [8.46, 7.77, 8.02], [6.8, 8.73, 9.96], [6.29, 3.26, 9.72], [0.03, 2.31, 1.41], [2.04, 6.92, 0.23], [5.23, 2.24, 5.42], [0.09, 9.05, 7.17], [8.14, 5.21, 9.97], [5.93, 4.5, 3.72], [3.37, 9.58, 10.59], [3.74, 10.82, 3.87], [9.64, 1.33, 5.02], [10.4, 4.15, 4.43], [6.17, 1.23, 0.8], [2.88, 0.62, 1.43], [10.81, 7.51, 2.14], [7.68, 2.26, 7.5], [0.61, 10.3, 1.4], [6.49, 0.44, 3.59], [5.31, 3.6, 7.53], [2.88, 8.88, 6.02], [0.4, 9.56, 4.53], [1.29, 6.06, 6.76], [10.84, 6.56, 9.05], [5.62, 9.64, 1.37], [5.02, 7.05, 0.29], [4.7, 8.72, 8.22], [8.11, 6.6, 4.07], [6.38, 4.49, 1.22]], "Sn": [[6.9, 9.29, 8.03], [9.94, 5.71, 10.74], [3.57, 7.76, 10.05], [9.43, 3.02, 6.27], [1.6, 5.41, 8.66], [1.79, 10.46, 3.03], [6.59, 9.73, 4.87], [7.0, 6.83, 10.49], [8.65, 1.0, 8.94], [7.63, 5.28, 2.67], [3.29, 1.84, 4.61], [1.11, 7.93, 5.85], [1.26, 4.73, 5.23], [9.98, 10.5, 6.07], [1.9, 6.78, 2.2], [1.59, 3.2, 0.73], [3.63, 10.34, 7.38], [4.78, 0.45, 2.11], [7.11, 4.42, 8.24], [1.75, 10.68, 10.53], [9.84, 9.24, 0.78], [7.38, 2.88, 0.51], [6.61, 2.45, 3.9], [9.52, 8.05, 3.65]]}}, "density": {"method": "The volume that VASP's r²SCAN+rVV10 gave after the learned potential's quench.", "known_error": "It was 4% from the measured density (root mean square) in 45 oxide glasses and dense films.", "g_per_cm3": 6.58}, "thermal_conductivity": {"method": "Calculated by the harmonic theory of Allen and Feldman, in r²SCAN+rVV10 without spin, by our plane-wave PAW DFT code. That relaxed the cell's atoms again at its volume, to 0.003 eV/Å, and found its force constants by perturbation theory, at 500 eV and Γ. They were interpolated to 4×4×4 wavevectors, with the long-ranged forces of the Born charges. A mode's diffusivity sums its couplings to the others by the heat flux, and we gave that sum's delta function a Gaussian's standard deviation of 1.1 meV, which is four spacings of the lower half of the modes. The modes have Bose–Einstein statistics, and the structure is frozen at every temperature. Anharmonicity, the long free paths of sound waves, any electrons' heat and a film's interfaces are left out.", "known_error": "It usually reads low, and it failed its check on films. For about 55 bulk oxide glasses at room temperature, it gave a median 0.8 of the measured value, and 0.65 to 1.1 for eight in ten. About a quarter of those were measured as diffusivities, which we multiplied by our own heat capacities. For 19 oxide and nitride films the median was 0.8 too, but that range was 0.5 to 1.6, and it predicted the changes between one laboratory's films no better than assuming none. In–Zn and In–Ga–Zn oxides read 0.45 to 0.75, and no oxide of Hf or Zr could be checked. Other temperatures are nearly unchecked, and the cold values can be much lower still, as Si₃N₄'s was at 100 K.", "at_300_k_w_per_m_k": 0.842, "along_x_y_and_z_at_300_k_w_per_m_k": [0.79, 0.839, 0.895], "by_temperature_w_per_m_k": {"100 K": 0.452, "150 K": 0.606, "200 K": 0.713, "250 K": 0.789, "300 K": 0.842, "400 K": 0.907, "500 K": 0.942, "600 K": 0.963}}, "dielectric_response": {"method": "Perturbation theory in r²SCAN+rVV10 by our DFT code, on a shifted 2×2×2 mesh, with the ions' part from the harmonic modes at Γ. One soft mode can dominate that part in a cell.", "known_error": "These weren't themselves checked against measurements. In 356 oxide cells both constants were a median 2% above those of a method in VASP, whose static constant erred by about 25% against measured oxides. That one was 1.6 to 1.8 times too high for five of nine films with much La or Zr, and only 0.4 to 0.6 of the four highest measured constants, those of Nb₂O₅, SrTa₂O₆, LaLuO₃ and a bismuth borate.", "electronic_dielectric_constant": 4.35, "static_dielectric_constant": 16.5, "mean_born_charges_e": {"Ga": 3.17, "In": 3.4, "O": -2.09, "Sn": 4.08}}, "notes_on_the_results": {"remarks": ["1 of the 6 melts showed Bragg peaks at first, and ended amorphous only when cooled again, faster."]}, "run_times": ["r²SCAN+rVV10 relaxation, perturbation theory with a field and Allen–Feldman sums in our DFT code (102 atoms): 787 s on 16 vCPUs (AMD EPYC)."]}